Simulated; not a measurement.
{"step": "CH3N(CH2)CH2* → CH3NCH2* + CH2*", "face": "θ-CuAl₂(101)", "about": "Part of a network of reactions for the thermal atomic layer deposition of CuAl2 on itself. The slab was cut from the crystal at rev-vdW-DF2's lattice (a = 6.044, c = 4.870 Å), and is 6.3 Å thick, with its lowest 42% of atoms held and Al and Cu outermost. In rev-vdW-DF2 its surface energy is 20% above that of the lowest face that was tried, (001), at chemical potentials midway between those of the film's equilibria with its two neighbouring solids. In rev-vdW-DF2's tests of this slab with Cl, CO and an adatom, a finer k-mesh than the energies' moved an energy of adsorption by up to 0.03 eV (2.5%), a wider cell (where the site was the same) by 0.01 eV (1.1%), and more held layers by 0.11 eV (10.4%), where the percentages are of those energies' mean size. By rev-vdW-DF2's static energies this ending would take up more Al even at the film's Al-poor limit, so a lone fragment here binds to a face that would probably be partly covered. The film is taken to be this form of the crystal, though it may grow in another, or be amorphous.", "method": "Plane-wave PAW DFT in our DFT code. rev-vdW-DF2 made the structures and vibrations, from starts that learned potentials proposed, and r²SCAN+rVV10, optB88-vdW and RPBE are single points on those structures. optB88-vdW is close kin to rev-vdW-DF2, so their agreement shows little, and RPBE has no dispersion, so it binds large fragments too weakly. A star marks what is adsorbed. Each fragment is alone in its cell on a clean face, where a film that grows is crowded and rough. Energies are electronic, with no zero-point energy unless they say so. The slab is Al48Cu24, with its lowest 30 atoms held, in a cell of 1.41 nm² by 22.5 Å, with a dipole correction. Its k-mesh is 2×2 shifted for structures and 3×3 shifted for energies, which are extrapolated from a Gaussian smearing of 0.2 eV. Each energy had a search for lower electronic states. rev-vdW-DF2's also tested for a magnet, and the other methods have spin only where it found one. Wavenumbers are with the slab held still, so by the reduced mass the stretch of a bond to one of its atoms is too low, by up to about half where that atom is much the lighter. Reactants and products are each at their lowest found, and apart, from runs that aren't among those timed here. Atoms count as bonded within 1.22 times the sum of their covalent radii plus 0.1 Å, and hollows of different stacking aren't told apart.", "search": "The learned potential PET-MAD began 18 scans and 40 guesses with the bonds half made, and refined the lowest, which it also tried at 24 other places. Another learned potential climbed from 32 copies of the lowest tops. DFT tried 3 of the lowest paths, and a lower one may exist. Moves between sites and conformers are taken to be faster than the step. One calculator jumped between all these structures, which is the likely cause of any warning on its trajectory's energy.", "known_errors": ["Against 15 barriers of small molecules on Ru, Rh, Ir and NiAl, derived from measurements (three are those of functionals that match molecular beams, one of them RPBE), the mean absolute error was 0.41 eV (46% of the mean size) in rev-vdW-DF2, 0.50 (55%) in r²SCAN+rVV10, 0.35 (39%) in optB88-vdW and 0.16 (18%) in RPBE. On average rev-vdW-DF2 put the 7 from the gas 0.56 eV (77%) too low, the 5 splittings on the surface 0.29 eV (31%) too low and the 3 recombinations 0.28 eV (22%) too high. In rev-vdW-DF2, 29 differences between them of over 0.2 eV (0.87 on average) were 58% off, and 86% had the right sign. So rev-vdW-DF2 missed our pass mark (0.2 eV and 25%, with differences under 50% off and 85% right in sign). RPBE met it. Trends between faces are barely tested. No measured case had a halogen, a precursor or a large ligand, or was on Mo or a silicide.", "A random 162 steps were searched again on PET-MAD alone, about three times as hard and from another seed. In rev-vdW-DF2 its top was over 0.1 eV lower (about 14% of a typical barrier) in 24, and that much higher in 11. Only 10 of the lower ones were converged saddles that lead to the products, and those were at most 0.5 eV lower.", "As a test of the program alone, VASP made r²SCAN+rVV10 single points on the same structures for 1099 steps of smaller fragments without spin. Its barriers differed from our DFT code's by a mean 0.004 eV (0.6% of their mean size), and by at most 0.03."], "outcome": "The top is a saddle that was converged on DFT's forces, with a negative curvature along its mode. DFT relaxations from its two sides gave the structures before and after it. Those could stop at 0.05 eV/Å, so either may be a shelf and no true minimum.", "top_above_the_reactants_eV": {"rev-vdW-DF2": 1.15, "r²SCAN+rVV10": 1.05, "optB88-vdW": 1.11, "RPBE": 1.23, "range": "0.18 eV, 16% of their mean size (0.10 eV without RPBE)"}, "reaction_energy_eV": {"rev-vdW-DF2": -0.29, "r²SCAN+rVV10": -0.47, "optB88-vdW": -0.35, "RPBE": -0.23, "range": "0.24 eV, 72% of their mean size (0.18 eV without RPBE)", "signs": "agree"}, "rates": {"about": "By transition-state theory, at kT/h over the highest in free energy of the top and the two sides, with no tunnelling, diffusion or count of equivalent paths. Where two fragments meet, a constant is per site, and is to be multiplied by both coverages. The adsorbate's atoms vibrate harmonically on a rigid slab, with imaginary modes and those under 50 cm⁻¹ raised to that, which understates the entropy of what is loosely bound.", "°C": [200, 300, 400], "forward": {"rev-vdW-DF2_zero_point_change_to_the_top_eV": -0.13, "rev-vdW-DF2_prefactor_over_the_top_at_300_°C_per_s": "2.2e+13", "log10_rate_constant_per_s": {"rev-vdW-DF2": [2.3, 4.3, 5.8], "r²SCAN+rVV10": [3.4, 5.3, 6.5], "optB88-vdW": [2.8, 4.7, 6.1], "RPBE": [1.6, 3.7, 5.2], "range": [1.8, 1.6, 1.3], "range_without_RPBE": [1.1, 1.0, 0.7]}}, "backward": {"rev-vdW-DF2_zero_point_change_to_the_top_eV": 0.0, "rev-vdW-DF2_prefactor_over_the_top_at_300_°C_per_s": "1.4e+13", "log10_rate_constant_per_s": {"rev-vdW-DF2": [-2.2, 0.5, 2.4], "r²SCAN+rVV10": [-3.1, -0.2, 1.8], "optB88-vdW": [-2.4, 0.3, 2.2], "RPBE": [-2.4, 0.4, 2.3], "range": [0.9, 0.7, 0.6], "range_without_RPBE": [0.9, 0.7, 0.6]}}}, "in_rev-vdW-DF2": {"apart": {"CH3N(CH2)CH2*": "C to 1 Al and 1 Cu; N to 1 Al; C to 1 Al", "CH2*": "C to 2 Al and 1 Cu", "CH3NCH2*": "C to 1 Al; N to 1 Al and 1 Cu"}, "along_the_path": {"before": {"eV_against_the_top_on_the_structures_mesh": -1.07, "parting_N4–C5_Å": 1.49, "bonded": "C to 1 Al; N to 1 Al; C to 1 Cu"}, "top": {"eV_against_the_top_on_the_structures_mesh": 0.0, "parting_N4–C5_Å": 2.17, "bonded": "C to 1 Al; N to 1 Al; C to 1 Al and 1 Cu"}, "after": {"eV_against_the_top_on_the_structures_mesh": -0.96, "parting_N4–C5_Å": 3.17, "bonded": "C to 1 Al; N to 1 Al and 1 Cu; C to 2 Al and 1 Cu"}}, "at_the_top": {"bonds_to_the_slab_Å": {"C1–Al(s)": [2.03], "N4–Al(s)": [1.94], "C5–Al(s)": [2.05], "C5–Cu(s)": [2.09]}, "own_bonds_Å": {"C1–N4": 1.47, "N4–C8": 1.46}, "bader_charge_e": -1.78, "bader_charges_e": {"C1": -0.33, "N4": -1.14, "C5": -0.73, "C8": 0.32}, "work_function_eV": {"clean": 4.6, "with_it": 4.16}, "d_band_centre_of_the_bonded_atoms_when_clean_eV": -3.3, "largest_move_of_a_slab_atom_Å": 0.4, "wavenumbers_cm-1": "390i 92 126 174 180 241 276 292 370 448 553 581 593 825 884 912 1036 1074 1099 1153 1179 1299 1377 1396 1418 1431 2861 2891 2898 2941 2949 2987 3034", "structure_Å": "C1 0.00 0.00 1.64; H2 -0.48 -0.71 2.34; H3 -0.05 0.99 2.13; N4 1.41 -0.35 1.43; C5 1.56 -2.50 1.23; H6 2.63 -2.35 1.44; H7 1.00 -2.65 2.16; C8 2.22 -0.10 2.62; H9 3.26 -0.40 2.46; H10 2.21 0.98 2.86; H11 1.81 -0.65 3.49; Al(s) -1.07 0.22 -0.07; Al(s) 2.17 -0.27 -0.35; Cu(s) 0.31 -2.21 -0.42; Al(s) 1.77 -4.15 0.02"}}, "run_times": ["a search for a fragment's poses with the learned potential PET-MAD (83 atoms): 346 s on 16 vCPUs (Intel Xeon).", "a search for a step's saddles with the learned potential PET-MAD (83 atoms): 784 s on 16 vCPUs (AMD EPYC).", "rev-vdW-DF2 search for a saddle and its ends in our DFT code, with the learned potential PET-MAD choosing the steps, 2 runs (83 atoms): 649 to 1,244 s each on 16 vCPUs (AMD EPYC, Intel Xeon).", "rev-vdW-DF2 relaxation of a slab in our DFT code (72 atoms): 53 s on 16 vCPUs (Intel Xeon).", "rev-vdW-DF2 single point on a slab in our DFT code, with a search for lower electronic states, 3 runs (72 to 83 atoms): 18 to 375 s each on 16 vCPUs (AMD EPYC, Intel Xeon).", "r²SCAN+rVV10 single point on a slab in our DFT code, with a search for lower electronic states, 2 runs (72 to 83 atoms): 132 to 152 s each on 16 vCPUs (AMD EPYC, Intel Xeon).", "optB88-vdW single point on a slab in our DFT code, with a search for lower electronic states, 2 runs (72 to 83 atoms): 28 to 149 s each on 16 vCPUs (AMD EPYC, Intel Xeon).", "RPBE single point on a slab in our DFT code, with a search for lower electronic states, 2 runs (72 to 83 atoms): 21 to 69 s each on 16 vCPUs (AMD EPYC, Intel Xeon).", "searches for saddles and their ends with a learned potential, and not DFT (83 atoms): 17 s on one shared H100.", "rev-vdW-DF2 force constants of an adsorbate by finite differences in our DFT code, 2 runs (83 atoms): 392 to 465 s each on 16 vCPUs (AMD EPYC)."]}